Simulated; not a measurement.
{"formula": "CoRu4Al5", "space_group": "P4/mmm", "property": "plasma frequency and Fermi velocity", "method": {"name": "r²SCAN", "program": "The DFT code and BoltzTraP2 26.3.1", "known_error": "In our tests on 28 metals, its plasma frequencies missed the measured ones by 13% in the median and were mostly too high, most of all in the magnets Fe and FeSn, at 1.7 and 2.6 times the measured."}, "notes": ["The sums over the Fermi surface are at 300 K, without spin–orbit coupling, averaged over magnetic domains. The plasma frequency is Drude's, unscreened. All electrons are taken to have one mean free path λ, which isn't calculated. Correlations that make electrons heavier are left out.", "These are the figures of the magnetic order that is given, and can change much with that order.", "The remaining notes are on the crystal's structure and ground state.", "r²SCAN puts the magnetic metals Cr, Fe and Co too low in energy beside many of their compounds, so one that has been made can seem unstable, most of all where that element is among its competing phases.", "r²SCAN can give a metal moments that are too large, or that the real one lacks, and can choose the wrong order."], "caution": "Some of these results are doubtful; see the notes after them.", "structure": {"cell": {"a": 2.961, "c": 14.755}, "sites": [["Co", "1a", 0, 0, 0], ["Ru", "2g", 0, 0, 0.1941], ["Ru", "2g", 0, 0, 0.3984], ["Al", "1d", 0.5, 0.5, 0.5], ["Al", "2h", 0.5, 0.5, 0.0948], ["Al", "2h", 0.5, 0.5, 0.2964]], "relaxed_in": "r²SCAN", "starting_structure": "a calculated one from the Alexandria database"}, "values": {"plasma_frequency_eV": 5.67, "rms_fermi_velocity_1e5_m_per_s": 4.79, "resistivity_times_mean_free_path_1e-16_ohm_m2": 8.52, "lowest_plasma_frequency_eV": 4.53, "highest_plasma_frequency_eV": 6.16, "resistivity_times_mean_free_path_along_best_axis_1e-16_ohm_m2": 7.19, "resistivity_times_mean_free_path_along_worst_axis_1e-16_ohm_m2": 13.5}, "ground_state": {"method": "r²SCAN", "program": "dft", "energy_above_hull_meV_per_atom": 14, "magnetic_order": "antiferromagnetic"}, "notes_on_the_results": {"notes": ["The plasma frequency is 6.16 eV in the ab plane and 4.53 along c, with a root mean square of 5.67. On their own k-mesh, these sums have 0.69 states per eV and atom at the Fermi level.", "The resistivity times λ is 7.19 × 10⁻¹⁶ Ω m² in the ab plane and 13.5 along c, with a harmonic mean of 8.52.", "A check of the slopes at some points suggests that the interpolation makes the plasma frequency about 5% too low.", "The remaining notes are on the crystal's structure and ground state.", "In its magnetic order, a distortion strains the crystal by up to 0.3%, which is averaged out in the structure that is given."]}, "run_times": {"this_property": ["r²SCAN single point with band energies, 70 runs (20 atoms, 432 k-points, spin-polarised): from 27 s (bands at 70 k-points) to 86 s (bands at 320 k-points) on 16 vCPUs (AMD EPYC), summing to 62 min.", "BoltzTraP2, band interpolation and Boltzmann transport, 5 runs (20 atoms, 32 bands): from 10 s (70 irreducible k-points) to 51 s (2,475 irreducible k-points) on 4 vCPUs, summing to 1.8 min.", "BoltzTraP2, band interpolation and Boltzmann transport, 2 runs (20 atoms, 32 bands): 5.0 min (6,728 irreducible k-points) and 13 min (13,600 irreducible k-points) on 32 vCPUs.", "Together these used 26 vCPU-hours."]}}